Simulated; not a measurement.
{"formula": "NbNiRuGa", "space_group": "I-4m2", "property": "plasma frequency and Fermi velocity", "method": {"name": "r²SCAN", "program": "The DFT code and BoltzTraP2 26.3.1", "known_error": "In our tests on 28 metals, its plasma frequencies missed the measured ones by 13% in the median and were mostly too high, most of all in the magnets Fe and FeSn, at 1.7 and 2.6 times the measured."}, "notes": ["BoltzTraP2 interpolated the bands from 851 irreducible k-points. The sums over the Fermi surface are at 300 K, without spin–orbit coupling. The plasma frequency is Drude's, unscreened. All electrons are taken to have one mean free path λ, which isn't calculated. Correlations that make electrons heavier are left out."], "structure": {"cell": {"a": 3.938, "c": 7.185}, "sites": [["Nb", "2a", 0, 0, 0], ["Ni", "2c", 0, 0.5, 0.25], ["Ru", "2d", 0, 0.5, 0.75], ["Ga", "2b", 0, 0, 0.5]], "relaxed_in": "r²SCAN", "starting_structure": "a calculated one from the Alexandria database"}, "values": {"plasma_frequency_eV": 1.59, "rms_fermi_velocity_1e5_m_per_s": 3.04, "resistivity_times_mean_free_path_1e-16_ohm_m2": 69.7, "lowest_plasma_frequency_eV": 1.52, "highest_plasma_frequency_eV": 1.73, "resistivity_times_mean_free_path_along_best_axis_1e-16_ohm_m2": 48.7, "resistivity_times_mean_free_path_along_worst_axis_1e-16_ohm_m2": 88.9}, "ground_state": {"method": "r²SCAN", "program": "dft", "energy_above_hull_meV_per_atom": 97, "magnetic_order": "none"}, "notes_on_the_results": {"notes": ["The plasma frequency is 1.52 eV in the ab plane and 1.73 along c, with a root mean square of 1.59. On their own k-mesh, these sums have 0.15 states per eV and atom at the Fermi level.", "The resistivity times λ is 88.9 × 10⁻¹⁶ Ω m² in the ab plane and 48.7 along c, with a harmonic mean of 69.7."]}, "run_times": {"this_property": ["r²SCAN single point with band energies, 5 runs (4 atoms, 800 k-points): from 11 s (bands at 163 k-points) to 32 s (bands at 851 k-points) on 4 vCPUs (AMD EPYC), summing to 93 s.", "BoltzTraP2, band interpolation and Boltzmann transport, 3 runs (4 atoms, 5 bands): from 6 s (163 irreducible k-points) to 9 s (851 irreducible k-points) on 4 vCPUs (Intel Xeon), summing to 22 s.", "Together these used 7.7 vCPU-minutes."]}}